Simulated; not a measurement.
{"formula": "Sr2AgCuS2F2", "space_group": "P-4m2", "property": "lattice thermal conductivity", "of": {"temperature_K": 300}, "method": {"name": "harmonic phonons by finite displacements in r²SCAN", "program": "Our DFT code for the forces and phonopy 4.13 for the interpolation, with our own scripts for the force constants and sums", "known_error": "In our tests of r²SCAN, 11 of 136 crystals with a measured structure had an imaginary mode, and in 7 crystals whose lowest mode was at 20i to 73i cm⁻¹, VASP's lay within 9 cm⁻¹ of it."}, "notes": ["The remaining notes are on the crystal's structure and ground state.", "r²SCAN puts Cu's and Ag's filled d levels too high, so such a compound's gap is typically 0.6 to 1.1 eV too narrow, and can close."], "values": {"conductivity_W_per_m_K": null}, "structure": {"cell": {"a": 4.007, "c": 8.908}, "sites": [["Ag", "1a", 0, 0, 0], ["Sr", "2g", 0, 0.5, 0.3386], ["Cu", "1b", 0.5, 0.5, 0], ["S", "2g", 0, 0.5, 0.8206], ["F", "1c", 0.5, 0.5, 0.5], ["F", "1d", 0, 0, 0.5]], "relaxed_in": "r²SCAN", "starting_structure": "a calculated one from the Open Quantum Materials Database"}, "ground_state": {"method": "r²SCAN", "program": "our DFT code", "energy_above_hull_meV_per_atom": 34, "magnetic_order": "none"}, "notes_on_the_results": {"notes": ["No conductivity was calculated, since the Boltzmann equation needs every phonon to be real.", "There are imaginary modes at 8 of the 8 wavevectors that were calculated. The lowest calculated mode is 66i cm⁻¹ at Γ. It has 37% of its kinetic energy on S, 28% on Cu, 21% on Ag and 11% on Sr, and moves the atoms mostly perpendicular to c. S moves furthest. So the crystal would distort at 0 K, unless zero-point motion prevents it. Heat can make such a structure stable, which harmonic phonons can't show."]}, "run_times": {"this_property": ["Our DFT code, r²SCAN single point, 13 runs (8 atoms, 256 k-points): 20 to 43 s each on 4 vCPUs (AMD EPYC), summing to 8.0 min.", "Our DFT code, r²SCAN single point, 40 runs: from 11 s (16 atoms, 128 k-points) to 55 s (32 atoms, 64 k-points) on 16 vCPUs (AMD EPYC), summing to 18 min.", "Our DFT code, r²SCAN DFPT permittivity and Born charges with their ground state (8 atoms, 100 k-points, further k-points of its own for the field's response): 61 s on 4 vCPUs (AMD EPYC).", "phonopy, phonon spectrum and thermal properties from given force constants (8 atoms): 1 s on 4 vCPUs (Intel Xeon).", "phonopy, phonon density of states from given force constants (8 atoms): 2 s on 4 vCPUs (AMD EPYC).", "Together these used 5.4 vCPU-hours."]}}